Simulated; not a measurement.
{"film": "amorphous In–Zn oxide (In:Zn = 1:1)", "defect": "one added H", "method": "Plane-wave PAW DFT in VASP 6.6.1, with the potentials In_d, Ga_d_GW, Zn, O and H, at 450 eV, in a periodic amorphous cell of about 72 metal atoms, made self-consistent at the one k-point (¼, ¼, ¼). Each run begins with a rough one in PBEsol, which in a charged cell gives a BRMIX warning, as it starts from neutral atoms. Every run is a single point at a structure that r²SCAN relaxed in our DFT code, in a cell that a learned potential had quenched. A defect's structure is a minimum from a search about one site. It needn't be the lowest there, nor its charge the stable one. The cell has one defect for about 100 O, and a uniform background cancels any charge. Its O are matched to the perfect film's by the least movement, which also names any vacant site, and a distance from the defect is from the nearest of that site and its H. r²SCAN and LAK are meta-GGAs, and HSE06 is a screened hybrid. A quadrupole coupling, as NMR sees it, is C_Q = eQV_zz/h, where V_zz is the largest principal value in size of the electric field gradient at the nucleus, with the atoms at rest and no spin. η is that tensor's asymmetry, from 0 to 1, and near 1 the sign of C_Q means little. Q is 2.85783 for ²H, −25.58 for ¹⁷O, 772 for ¹¹⁵In, 107 for ⁷¹Ga and 122 for ⁶⁷Zn, in mb (Pyykkö, Mol. Phys. 116, 1328, 2018), the last good to 8%. The cores are frozen, so their polarisation is left out. The atoms described are any H, any hydroxyl's O, the nearest metal to any H on metal and, where electrons are trapped, the nearby metal or pair of metals whose spheres gain most s electrons in r²SCAN. Beside an H, those must also match the metals that hold the electrons in our DFT code. If that leaves no O or no metal, the most changed one is added, which is that within 4 Å whose 1s level the defect moves most, up or down. In, Ga and Zn count as bonded to O within 2.65, 2.35 and 2.5 Å, and to H within 2.45, 2.2 and 2.25, and H to O within 1.3.", "film's_making": "The film is modelled by 7 cubic, periodic and stoichiometric cells of 162 atoms, with no surface and no hydrogen of their own. A learned potential cooled each from a melt, at 10 K/ps from 1,900 to 700 K, at no pressure. 5 more of this film's cells were dropped for beginning to crystallise. r²SCAN relaxed the cells to zero pressure, though a cube keeps a shear stress of about 1 GPa, and aged them: it put a vacancy (neutral, and +2) or a proton at each O, or a hydride beside each metal atom, relaxed, undid that and relaxed again, and kept any form that was over 0.04 eV lower with no O–O or metal–metal bond. A wider search can still find lower ones. A sputtered or ALD film isn't made so, and its structure may differ.", "known_errors": "Against PySCF's r²SCAN with all electrons in 11 small molecules, the gradients at In, Ga and Zn were on average 10 to 12% too small with the usual potentials, and 2 to 4% with semicore ones, which free the next s and p shells. With either they were about 4% too small at O, and 3% too large at H. In four cells of amorphous InGaZnO₄, semicore potentials raised In's by 10%, Ga's by 9% and Zn's by 4%. No value here is corrected for that. In five defects' cells with the usual potentials, a cutoff of 600 eV or four k-points moved an element's in r²SCAN by under 1% on average. No larger cell was tried, and no second code has repeated a film.", "lab_check": "Against seven measured couplings of Zn, Ga and O in crystalline oxides and hydroxides, r²SCAN's median miss was 20%, which misses our bar of 15%, LAK's 20% and HSE06's 18%. r²SCAN's were 20 to 26% too small at three Ga, 43% at the one Zn, and up to 17% too large at three O. With semicore potentials, which we tried afterwards, its median miss was 18%. We found none at In or H, or in a film.", "series": "Quadrupole couplings: added H atoms in amorphous In–Zn oxide (In:Zn = 1:1)", "cell": {"name": "cell 3, site 90", "atoms_with_no_defect": "In36 Zn36 O90", "side_Å": 12.68, "film's_density_g/cm³": 6.32}, "charge": "−1", "hydrogen_is": "a hydroxyl", "atoms_within_4_Å_of_the_defect_or_described_below,_by_their_numbers_in_this_cell,_xyz_in_Å": "H 162: 0.00 0.00 0.00; O 92: -0.44 -0.07 0.86; O 90: 0.46 1.24 -1.23; Zn 64: -0.72 1.98 0.43; O 88: -0.05 -2.21 -0.52; Zn 66: -1.04 0.20 -2.19; In 31: -1.89 -1.66 0.43; In 0: 1.01 -1.87 1.51; O 144: 2.26 -0.13 1.40; In 34: 2.47 0.50 -0.91; O 130: -2.53 -0.71 -1.36; O 131: -0.51 1.90 2.42; Zn 46: 1.38 1.27 2.59; O 143: -2.52 1.99 -0.43; O 81: 2.56 -1.53 -1.47; O 129: -0.93 -2.27 2.25; Zn 58: -2.22 0.81 2.50; In 32: 0.91 -2.32 -2.47; O 86: 0.46 3.56 0.28; O 102: 0.10 -0.79 -3.56; O 117: -3.39 -0.43 1.33; Zn 69: 0.37 3.27 -1.70; In 18: 0.04 0.35 4.97; In 15: 2.97 0.05 5.14", "about_this_form": ["Its H is bonded as at charge +1, and metals nearby trap the two further electrons. Except in Ga-rich films with no In, such forms nearly always lie over their site's form at +1 in HSE06, even with the Fermi level at the conduction edge.", "The film doesn't go back once this defect is undone, so its changes include a lasting rearrangement."], "nuclei": [{"nucleus": "²H of atom 162", "is": "a hydroxyl's H", "neighbours_(and_how_many_O_each_metal_has)": "nearest O at 0.972 and 1.80 Å; its O has Zn at 2.11 Å (5 O), In at 2.19 Å (6 O), In at 2.40 Å (6 O)", "C_Q_MHz": {"r²SCAN": 0.267, "LAK": 0.266, "HSE06": 0.269}, "η": {"r²SCAN": 0.03, "LAK": 0.03, "HSE06": 0.03}}, {"nucleus": "¹⁷O of atom 92", "is": "a hydroxyl's O", "neighbours_(and_how_many_O_each_metal_has)": "Zn at 2.11 Å (5 O), In at 2.19 Å (6 O), In at 2.40 Å (6 O); H at 0.972 Å", "from_the_defect_Å": 0.97, "in_the_perfect_film": "Zn at 1.93 Å (4 O), In at 2.04 Å (5 O), In at 2.08 Å (5 O)", "moved_from_there_Å": 3.68, "in_the_perfect_film_in_r²SCAN": {"C_Q_MHz": 3.91, "η": 0.49}, "C_Q_MHz": {"r²SCAN": -5.67, "LAK": -6.07, "HSE06": -5.63}, "η": {"r²SCAN": 0.33, "LAK": 0.3, "HSE06": 0.32}}, {"nucleus": "¹¹⁵In of atom 18", "is": "a metal with a share of the trapped electrons", "neighbours": "O at 2.09, 2.13, 2.22 and 2.39 Å; nearest metal Zn at 2.88 Å", "from_the_defect_Å": 4.98, "in_the_perfect_film": "O at 2.04, 2.05, 2.09, 2.18 and 2.34 Å; nearest metal Zn at 3.18 Å", "moved_from_there_Å": 0.2, "s_electrons_gained_in_r²SCAN": 0.07, "in_the_perfect_film_in_r²SCAN": {"C_Q_MHz": -288, "η": 0.19}, "C_Q_MHz": {"r²SCAN": -255, "LAK": -269, "HSE06": -270}, "η": {"r²SCAN": 0.21, "LAK": 0.2, "HSE06": 0.19}}, {"nucleus": "¹¹⁵In of atom 15", "is": "a metal with a share of the trapped electrons", "neighbours": "O at 2.12, 2.15, 2.20 and 2.33 Å; nearest metal In at 2.95 Å", "from_the_defect_Å": 5.94, "in_the_perfect_film": "O at 2.08, 2.11, 2.13, 2.19 and 2.27 Å; nearest metal Zn at 3.00 Å", "moved_from_there_Å": 0.26, "s_electrons_gained_in_r²SCAN": 0.07, "in_the_perfect_film_in_r²SCAN": {"C_Q_MHz": -130, "η": 0.36}, "C_Q_MHz": {"r²SCAN": -98, "LAK": -115, "HSE06": -110}, "η": {"r²SCAN": 0.51, "LAK": 0.43, "HSE06": 0.49}}], "other_atoms_within_4_Å": {"columns": "the atom (and its neighbours), its distance from the defect in Å, C_Q in MHz in the perfect film in r²SCAN, the same here in r²SCAN, LAK and HSE06, and η here in r²SCAN", "rows": ["O 90 (InZn3) 1.80 -2.14 3.53 3.40 3.59 0.59", "Zn 64 (5 O, was 4 O) 2.14 19.1 15.1 15.4 15.2 0.37", "O 88 (In4) 2.27 -1.95 -2.13 -2.04 -2.22 0.39", "Zn 66 (4 O) 2.43 -16.1 -17.5 -17.8 -18.2 0.25", "In 31 (6 O, was 5 O) 2.55 286 125 126 134 0.90", "In 0 (6 O, was 5 O) 2.61 184 -151 -152 -162 0.82", "O 144 (In3Zn) 2.66 -1.92 -1.58 -1.59 -1.64 0.88", "In 34 (6 O) 2.68 -102 218 217 231 0.53", "O 130 (In2Zn2) 2.96 2.78 2.33 2.17 2.47 0.55", "O 131 (Zn4) 3.12 2.43 -2.65 -2.57 -2.68 0.82", "Zn 46 (3 O, was 4 O) 3.21 -15.0 23.8 23.5 23.8 0.07", "O 143 (InZn3) 3.24 -2.11 2.37 2.25 2.47 0.74", "O 81 (In3, was In3Zn) 3.32 -2.78 4.76 4.41 5.04 0.70", "O 129 (In2Zn2, was In2Zn) 3.33 -3.65 -3.74 -3.58 -3.89 0.18", "Zn 58 (4 O) 3.44 -12.5 16.0 16.5 16.3 0.75", "In 32 (5 O) 3.51 -118 -60 -59 -62 0.86", "O 86 (InZn3) 3.60 2.38 2.25 2.14 2.34 0.97", "O 102 (In3Zn) 3.65 2.22 -2.33 -2.18 -2.52 0.94", "O 117 (InZn3) 3.66 -2.04 -2.39 -2.33 -2.39 0.86", "Zn 69 (4 O) 3.70 13.3 11.7 12.0 12.0 0.66"]}, "run_times": ["r²SCAN ground state, with core levels and field gradients, in VASP, 2 runs (162 to 163 atoms): 647 to 1,035 s each on 16 vCPUs (AMD EPYC, Intel Xeon).", "LAK ground state, with core levels and field gradients, in VASP (163 atoms): 630 s on 16 vCPUs (Intel Xeon).", "HSE06 ground state, with core levels and field gradients, in VASP (163 atoms): 3,257 s on 16 vCPUs (Intel Xeon)."]}